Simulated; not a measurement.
{"formula": "CH3CsN2O", "space_group": "P2_12_12_1", "property": "orbital make-up of the electronic states", "method": {"name": "r²SCAN+rVV10, with Löwdin's projections of the states", "program": "our DFT code", "known_error": "In our tests on 61 crystals, our DFT code and VASP agreed within 0.05 eV on a centre and 1 point on a share nine times in ten, but another choice of orbitals often changes a share by 10 to 60% of itself, and typically moves a centre by 0.1 eV, or by 0.3 for an early metal's d and 0.7 for a metal's p."}, "notes": ["Our DFT code projects the states on free atoms' orbitals, made orthogonal by Löwdin's method, and our own script averages over energy, so counts and shares are approximate.", "A shell's centre is the mean energy of the middle 80% of its filled states, over all its element's atoms, and its marks are the means around their 10% and 90% points. Its count includes its share of the bonds, so a formally empty shell has one too.", "What a shell has below the lowest energy that is counted, as in the 2s bands of N, O and F, is left out, so its count can be short.", "Energies are from the valence-band top, and states are counted down to −12 eV, or −17 for Cs 5p. A shell may have gaps between its marks, so its centre is a mean and needn't be a level. Weight in a distant band can pull a mark far out, and the centre too.", "The shares of the highest filled and the lowest empty state are means over any states that are degenerate with them. Those within 0.3 eV can differ, since a flatter band nearby can outweigh that state.", "The empty d shell of Cs isn't projected on, so the other atoms' shares take in part of that weight.", "These states are calculated without spin–orbit coupling, which would split Cs 5p.", "The remaining notes are on the crystal's structure and ground state.", "The gap in r²SCAN+rVV10 is typically 20 to 30% too narrow, by our tests."], "caution": "Some of these results are doubtful; see the notes after them.", "values": {"filled_shells": {"Cs 5p": {"electrons_per_atom": 6.0, "centre_eV": -6.85, "lower_mark_eV": -7.5, "upper_mark_eV": -5.8}, "C 2p": {"electrons_per_atom": 1.7, "centre_eV": -5.55, "lower_mark_eV": -7.9, "upper_mark_eV": -4.1}, "O 2p": {"electrons_per_atom": 4.9, "centre_eV": -2.4, "lower_mark_eV": -6.5, "upper_mark_eV": -0.5}, "N 2p": {"electrons_per_atom": 4.2, "centre_eV": -3.66, "lower_mark_eV": -8.3, "upper_mark_eV": -0.2}, "H 1s": {"electrons_per_atom": 0.5, "centre_eV": -7.15, "lower_mark_eV": -9.0, "upper_mark_eV": -2.9}}, "shares_within_0.3_eV_of_the_valence_band_top_percent": {"N 2p": 78, "O 2p": 17, "C 2p": 1, "the rest": 4}, "shares_within_0.3_eV_of_the_conduction_band_bottom_percent": {"C 2p": 7, "N 2p": 3, "O 2p": 2, "H 1s": 1, "the rest": 88}, "shares_of_the_highest_filled_state_percent": {"N 2p": 73, "O 2p": 22, "C 2p": 1, "the rest": 3}, "shares_of_the_lowest_empty_state_percent": {"C 2p": 2, "N 2p": 1, "H 1s": 1, "the rest": 96}}, "structure": {"cell": {"a": 6.37, "b": 7.179, "c": 8.81}, "sites": [["Cs", "4a", 0.1526, 0.0761, 0.1279], ["C", "4a", 0.1911, 0.5842, 0.0489], ["O", "4a", 0.0406, 0.4682, 0.0627], ["N", "4a", 0.1762, 0.393, 0.6719], ["N", "4a", 0.2179, 0.6859, 0.9238], ["H", "4a", 0.0402, 0.3198, 0.6544], ["H", "4a", 0.1555, 0.229, 0.439], ["H", "4a", 0.181, 0.4929, 0.7549]], "relaxed_in": "r²SCAN+rVV10", "starting_structure": "a calculated one from the Materials Project"}, "ground_state": {"method": "r²SCAN+rVV10", "program": "our DFT code", "energy_above_hull_meV_per_atom": 4, "magnetic_order": "none"}, "notes_on_the_results": {"notes": ["The highest energy at which Cs 5p holds most of the states is −6.15 eV, and the next band begins 1.10 eV above that.", "The rest of the states lies in shells that aren't named, such as most elements' outer s, or in no orbital, as between the atoms. At the conduction-band bottom it is so large that the named shells are a poor description. Most metals' empty p shells aren't projected on, so their neighbours' counts and shares take in part of that weight."]}, "run_times": {"this_property": ["Our DFT code, r²SCAN+rVV10 single point with density of states (32 atoms, 48 k-points, 504-point k-mesh for the density of states): 69 s on 16 vCPUs (AMD EPYC)."]}}